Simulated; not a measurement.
{"formula": "NbV6Mo", "space_group": "Amm2", "property": "magnetic ground state among collinear orders", "method": {"name": "r²SCAN", "program": "dft", "known_error": "On metals of V to Ni other than oxides and halides in our tests, it told rightly whether a magnet has a net moment or is an antiferromagnet in 82 of 96, made strong magnets' net moments 14% too large on average, and gave moments to 13 of 22 that have no magnetic order. Its competing phases and elements may have used any of our builds. Put on one zero, their energies agreed within 0.13 meV per atom in nine of ten, but about one magnetic run in fifty ended in another state."}, "notes": ["The moments are spins alone, and a site's is that within a sphere whose radius is about 0.4 of its atom's shortest bond.", "A label such as V1 counts that element's sites, in the structure's order.", "Plain r²SCAN's moments in the antiferromagnetic metals that we tested were about right where the measured ones are large, but 1 to 2 μB too high where those are about 2 μB or less. Plain r²SCAN also gives moments, small or large, to many metals that have no magnetic order."], "caution": "Some of these results are doubtful; see the notes after them.", "structure": {"cell": {"a": 4.354, "b": 8.563, "c": 6.15}, "sites": [["Nb", "2a", 0, 0, 0], ["V", "2a", 0, 0, 0.5006], ["V", "2b", 0.5, 0, 0.2562], ["V", "4d", 0, 0.2449, 0.2504], ["V", "4e", 0.5, 0.2465, 0.4994], ["Mo", "2b", 0.5, 0, 0.7446]], "relaxed_in": "r²SCAN", "starting_structure": "a calculated one from the Alexandria database"}, "values": {"magnetic_order": "antiferromagnetic", "kind_of_order_is_decided_in_this_method": true, "net_moment_μB_per_formula_unit": 0.0, "site_moments_μB": {"Nb": [0.03, -0.03], "V1": [0.52, -0.52], "V2": [0.98, -0.98], "V3": [0.83, -0.83], "V4": [0.34, -0.34], "Mo": [0.05, -0.05]}, "list_of_orders": [{"order": "the ground state's order (spins opposed in none of the V2–V4 pairs at 2.58 Å, all of the V1–V2 pairs at 2.63 Å, all of the V3–V3 pairs at 3.06 Å and none at 4.33 Å)", "energy_meV_per_magnetic_atom": -5.1}, {"order": "spins opposed in all of the V3–V3 pairs at 3.06 Å and all at 4.33 Å (0.8 μB on only 1/3 of the V)", "energy_meV_per_magnetic_atom": -3.2}, {"order": "parallel spins (0.3 to 0.6 μB on only 5/6 of the V)", "energy_meV_per_magnetic_atom": 0}, {"order": "spins opposed in all of the V2–V4 pairs at 2.58 Å (0.2 to 0.7 μB on only half of the V)", "energy_meV_per_magnetic_atom": 3.3}]}, "ground_state": {"method": "r²SCAN", "program": "dft", "energy_above_hull_meV_per_atom": 60}, "notes_on_the_results": {"notes": ["By their coarse meshes of k-points, the list's energies can be several meV off.", "Spins are parallel out to 2.60 Å, and opposed in all of the V1–V2 pairs at 2.65 Å and in all of the V1–V3 pairs at 2.67 Å. That leaves out the V atoms with smaller moments.", "This is the lowest state found from 38 collinear starts. The list's distances and energies, per magnetic atom, are from rougher runs with fewer k-points, on the structure relaxed from parallel spins. With the two compared states relaxed and with the full k-points, this state lies 8.8 meV per magnetic atom below parallel spins. The list leaves out further states, from +3.9 up. The atoms that count as magnetic here are 2/3 of the V."]}}